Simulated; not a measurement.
{"formula": "Ti6AuC4", "space_group": "Cmcm", "property": "plasma frequency and Fermi velocity", "method": {"name": "r²SCAN", "program": "The DFT code and BoltzTraP2 26.3.1", "known_error": "In our tests on 28 metals, its plasma frequencies missed the measured ones by 13% in the median and were mostly too high, most of all in the magnets Fe and FeSn, at 1.7 and 2.6 times the measured."}, "notes": ["BoltzTraP2 interpolated the bands from 408 irreducible k-points. The sums over the Fermi surface are at 300 K, without spin–orbit coupling. The plasma frequency is Drude's, unscreened. All electrons are taken to have one mean free path λ, which isn't calculated. Correlations that make electrons heavier are left out."], "values": {"plasma_frequency_eV": 2.79, "rms_fermi_velocity_1e5_m_per_s": 3.21, "resistivity_times_mean_free_path_1e-16_ohm_m2": 22.0, "lowest_plasma_frequency_eV": 1.74, "highest_plasma_frequency_eV": 3.55, "resistivity_times_mean_free_path_along_best_axis_1e-16_ohm_m2": 14.3, "resistivity_times_mean_free_path_along_worst_axis_1e-16_ohm_m2": 46.9}, "structure": {"cell": {"a": 3.117, "b": 10.423, "c": 16.495}, "sites": [["Ti", "4a", 0, 0, 0], ["Ti", "4c", 0, 0.1395, 0.25], ["Ti", "8f", 0, 0.2752, 0.5762], ["Ti", "8f", 0, 0.4651, 0.1462], ["Au", "4c", 0, 0.8372, 0.25], ["C", "8f", 0, 0.0913, 0.1208], ["C", "8f", 0, 0.3611, 0.0394]], "relaxed_in": "r²SCAN", "starting_structure": "a calculated one from the Alexandria database"}, "ground_state": {"method": "r²SCAN", "program": "dft", "energy_above_hull_meV_per_atom": 22, "magnetic_order": "none"}, "notes_on_the_results": {"notes": ["The plasma frequency is 3.55 eV along a, 2.77 along b and 1.74 along c, with a root mean square of 2.79. On their own k-mesh, these sums have 0.35 states per eV and atom at the Fermi level.", "The resistivity times λ is 14.3 × 10⁻¹⁶ Ω m² along a, 22.1 along b and 46.9 along c, with a harmonic mean of 22.0."]}, "run_times": {"this_property": ["r²SCAN single point with band energies, 5 runs (22 atoms, 216 k-points): from 18 s (bands at 72 k-points) to 90 s (bands at 320 k-points) on 16 vCPUs, summing to 5.0 min.", "BoltzTraP2, band interpolation and Boltzmann transport, 3 runs (22 atoms, 9 bands): from 4 s (72 irreducible k-points) to 4 s (408 irreducible k-points) on 4 vCPUs (Intel Xeon), summing to 12 s.", "Together these used 80 vCPU-minutes."]}}